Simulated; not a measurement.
{"formula": "AgInZrTe3", "space_group": "P2_1/m", "property": "refractive index and optical absorption", "method": {"name": "r²SCAN+rVV10 by independent particles, moved to HSE06's gap, without excitons, local fields, phonons or spin–orbit coupling", "program": "dft", "known_error": "In our tests on 54 crystals with direct gaps over 1.2 eV, it missed the refractive index measured below the gap by 3% on average, while Abbe numbers were about a quarter too high, and absorption near the edge was often only half the measured."}, "notes": ["If p, d or f levels of Te form a band edge, spin–orbit coupling mixes them, which can brighten a weak or forbidden transition, though not one that parity forbids.", "The onsets share the error of HSE06's gap. In our tests on nine compounds of Cu with an early transition metal, HSE06 was usually too wide, by 0.3 eV on average, and in two such oxides of Ag it was within 0.25.", "Coordinates of k are in the reciprocal axes of the conventional cell.", "The remaining notes are on the crystal's structure and ground state.", "r²SCAN+rVV10 puts Cu's and Ag's filled d levels too high, so such a compound's gap is typically 0.6 to 1.1 eV too narrow, and can close."], "structure": {"cell": {"a": 8.839, "b": 4.147, "c": 10.005, "beta": 107.73}, "sites": [["Ag", "2e", 0.0787, 0.25, 0.0968], ["In", "2e", 0.2242, 0.25, 0.7583], ["Zr", "2e", 0.6932, 0.25, 0.672], ["Te", "2e", 0.096, 0.25, 0.3766], ["Te", "2e", 0.5526, 0.25, 0.3589], ["Te", "2e", 0.7337, 0.25, 0.9659]], "relaxed_in": "r²SCAN+rVV10", "starting_structure": "a calculated one from the Alexandria database"}, "values": {"refractive_index_at_long_wavelengths": 4.42, "electronic_permittivity": 19.5, "refractive_index_at_589_nm": 3.91, "refractive_index_at_589_nm_by_polarisation": {"at 4° from c": 3.92, "along b": 3.98, "nearly perpendicular to the bc plane": 4.08}, "birefringence_at_long_wavelengths": 0.668, "birefringence_at_589_nm": 0.162, "abbe_number": null, "onset_of_direct_absorption_at_1_per_μm_eV": 0.33, "onset_above_band_gap_eV": 0.11, "onset_of_direct_absorption_at_10_per_μm_eV": 1.35, "direct_absorption_at_589_nm_per_μm": 43, "efficiency_of_an_ideal_solar_cell_0.5_μm_thick_by_direct_absorption_percent": 2.1}, "ground_state": {"method": "r²SCAN+rVV10", "program": "dft", "energy_above_hull_meV_per_atom": 66, "magnetic_order": "none"}, "notes_on_the_results": {"notes": ["Every transition is moved up by 0.15 eV, which makes the least direct gap 0.33 eV, as in HSE06. The band gap in HSE06 is 0.22 eV, and without phonons nothing is absorbed between the two.", "The transition across r²SCAN+rVV10's least direct gap, at a point near k = (0.37, 0, −0.37), is weak: its Kane energy 2|p|²/m is 0.18 eV, as a mean over polarisations. The first transition at that point whose mean Kane energy is 1 eV or more lies 1.26 eV higher.", "The polarisations' onsets lie close together: their spread, from where one reaches 1 per μm to where all do, is 0.07 eV.", "Up to 7 eV, the mean ε₂, smoothed, has peaks of 5.4 at 0.4 eV, 16 at 2.4 eV and 14 at 4.3 eV.", "Light of 589 nm lies above the direct gap, so the index there is the real part of a complex one, which we haven't tested and which can change fast with the wavelength. The mean index doesn't rise from 656 nm to 486, where it is 4.50 and 3.39, so it has no Abbe number.", "Sunlight (AM1.5G) offers 69.0 mA/cm² above the band gap of 0.22 eV, of which a film 500 nm thick on a mirror, with no reflection at its front, absorbs 67.4 by direct transitions. With only the radiative loss of a perfect absorber with that gap, a film's efficiency would be 2.1%."]}, "run_times": {"this_property": ["HSE06 single point with band energies, 2 runs (12 atoms, 48 k-points): 49 s (bands at 5 k-points) and 53 s (bands at 7 k-points) on 16 vCPUs (AMD EPYC).", "HSE06 single point (12 atoms, 48 k-points): 2.5 min on 16 vCPUs (AMD EPYC).", "r²SCAN+rVV10 single point with independent-particle optics, 2 runs (12 atoms, 100 k-points): 26 s (1 k-point for the optics, 26 empty bands) and 18 min (72 empty bands) on 16 vCPUs (AMD EPYC).", "Together these used 6.0 vCPU-hours."]}}